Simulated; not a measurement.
{"formula": "K", "space_group": "Im-3m", "property": "relaxed structure and ground state", "method": {"name": "vdW-DF2", "program": "VASP 6.6.1", "in_general": "The crystal is relaxed with density functional theory in VASP, a plane-wave PAW code, using vdW-DF2, a nonlocal van der Waals functional, with spin. DFT starts from a learned potential's guess (PET-MAD or PET-OMat) where that lies near the starting structure, and from the starting structure too where the guess goes far. A few collinear magnetic orders are tried wherever a moment survives, and the relaxation keeps the starting symmetry unless such an order lowers it. All this is at 0 K, for perfectly ordered crystals, without zero-point energy, spin–orbit coupling or a Hubbard U. VASP gives the energies, forces and stresses, and our own optimiser moves the atoms and the cell, with the stress corrected for the finite cutoff."}, "values": {"volume_Å3_per_atom": 69.22, "density_g_per_cm3": 0.94, "formation_energy_eV_per_atom": 0.0, "band_gap_eV": 0.0, "magnetic_order": "none"}, "structure": {"cell": {"a": 5.173}, "sites": [["K", "2a", 0, 0, 0]], "relaxed_in": "vdW-DF2", "starting_structure": "a measured one from the Crystallography Open Database", "before_relaxation": {"space_group": "Im-3m", "cell": {"a": 5.247}, "sites": [["K", "2a", 0, 0, 0]]}}, "measured": ["Measured at 78 K: a = 5.247 Å (Barrett, Acta Crystallographica, 1956; COD 9011007). The relaxed volume is 4.2% smaller."], "notes_on_the_results": {"notes": ["Relaxed K: space group Im-3m, 1 atom in the primitive cell, 69.22 Å³ per atom, 0.94 g/cm³", "Neighbours: K has 8 K at 4.48 Å [cube].", "Formation energy: 0.000 eV per atom, from bcc K (space group Im-3m).", "Magnetism: no moments survive from a start with parallel spins. The first, coarse run had moments, which died in the relaxation.", "Band gap (vdW-DF2): none, so it is a metal. The density of states at the Fermi level, averaged over about 0.1 eV, is 0.75 per eV per atom."]}, "run_times": {"this_calculation": ["VASP, vdW-DF2 single point (1 atom, 4×4×4 k-mesh, spin-polarised, light settings): 10 s on 16 vCPUs (Intel Xeon).", "The learned potential PET-OMat, finite-difference Hessian to precondition DFT's relaxation, 3 runs (1 atom): 7 to 9 s each on 4 vCPUs, summing to 25 s.", "VASP, vdW-DF2 relaxation, 3 runs (1 atom): from 37 s (12×12×12 k-mesh, 3 steps) to 89 s (9×9×9 k-mesh, spin-polarised, 5 steps) on 16 vCPUs (AMD EPYC), summing to 3.3 min.", "VASP, vdW-DF2 single point with band energies (1 atom, 9×9×9 k-mesh, bands at 72 k-points): 15 s on 16 vCPUs (AMD EPYC).", "Together these used 62 vCPU-minutes."]}}